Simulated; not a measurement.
{"formula": "C7H6O4S", "space_group": "P2_1/c", "property": "orbital make-up of the electronic states", "method": {"name": "r²SCAN+rVV10, with Löwdin's projections of the states", "program": "our DFT code", "known_error": "In our tests on 61 crystals, our DFT code and VASP agreed within 0.05 eV on a centre and 1 point on a share nine times in ten, but another choice of orbitals often changes a share by 10 to 60% of itself, and typically moves a centre by 0.1 eV, or by 0.3 for an early metal's d and 0.7 for a metal's p."}, "notes": ["Our DFT code projects the states on free atoms' orbitals, made orthogonal by Löwdin's method, and our own script averages over energy, so counts and shares are approximate.", "A shell's centre is the mean energy of the middle 80% of its filled states, over all its element's atoms, and its marks are the means around their 10% and 90% points. Its count includes its share of the bonds, so a formally empty shell has one too.", "What a shell has below the lowest energy that is counted, as in the 2s bands of N, O and F, is left out, so its count can be short.", "Energies are from the valence-band top, and states are counted down to −12 eV. A shell may have gaps between its marks, so its centre is a mean and needn't be a level. Weight in a distant band can pull a mark far out, and the centre too.", "The shares of the highest filled and the lowest empty state are means over any states that are degenerate with them. Those within 0.3 eV can differ, since a flatter band nearby can outweigh that state.", "The rest of the states lies in shells that aren't named, such as most elements' outer s, or in no orbital, as between the atoms.", "The remaining notes are on the crystal's structure and ground state.", "In a crystal of molecules, the gap in r²SCAN+rVV10 was typically 35 to 45% narrower than by G₀W₀ in our tests."], "values": {"filled_shells": {"C 2p": {"electrons_per_atom": 2.5, "centre_eV": -4.69, "lower_mark_eV": -8.8, "upper_mark_eV": -0.6}, "H 1s": {"electrons_per_atom": 0.6, "centre_eV": -5.39, "lower_mark_eV": -9.5, "upper_mark_eV": -2.3}, "O 2p": {"electrons_per_atom": 4.5, "centre_eV": -3.57, "lower_mark_eV": -7.5, "upper_mark_eV": -0.8}, "S 3p": {"electrons_per_atom": 3.7, "centre_eV": -2.97, "lower_mark_eV": -7.0, "upper_mark_eV": -0.3}}, "shares_within_0.3_eV_of_the_valence_band_top_percent": {"C 2p": 67, "S 3p": 20, "O 2p": 11, "the rest": 1}, "shares_within_0.3_eV_of_the_conduction_band_bottom_percent": {"C 2p": 59, "O 2p": 21, "S 3p": 15, "H 1s": 1, "the rest": 4}, "shares_of_the_highest_filled_state_percent": {"S 3p": 62, "C 2p": 37, "O 2p": 1, "the rest": 1}, "shares_of_the_lowest_empty_state_percent": {"C 2p": 62, "O 2p": 19, "S 3p": 12, "H 1s": 1, "the rest": 6}}, "structure": {"cell": {"a": 17.982, "b": 5.871, "c": 6.974, "beta": 97.35}, "sites": [["C", "4e", 0.0631, 0.178, 0.3111], ["C", "4e", 0.1389, 0.6116, 0.9661], ["C", "4e", 0.2119, 0.6663, 0.0743], ["C", "4e", 0.2395, 0.6172, 0.6129], ["C", "4e", 0.3128, 0.6187, 0.7106], ["C", "4e", 0.3393, 0.6629, 0.2462], ["C", "4e", 0.4104, 0.5906, 0.3532], ["H", "4e", 0.0159, 0.1491, 0.3914], ["H", "4e", 0.0558, 0.081, 0.1769], ["H", "4e", 0.0693, 0.1411, 0.7851], ["H", "4e", 0.2069, 0.0331, 0.0687], ["H", "4e", 0.3459, 0.0304, 0.2558], ["H", "4e", 0.5039, 0.6976, 0.4855], ["O", "4e", 0.0907, 0.7478, 0.417], ["O", "4e", 0.1323, 0.111, 0.4261], ["O", "4e", 0.4232, 0.1129, 0.8893], ["O", "4e", 0.4565, 0.7419, 0.9067], ["S", "4e", 0.2753, 0.0397, 0.6588]], "relaxed_in": "r²SCAN+rVV10", "starting_structure": "a measured one from the Crystallography Open Database"}, "ground_state": {"method": "r²SCAN+rVV10", "program": "our DFT code", "energy_above_hull_meV_per_atom": 198, "magnetic_order": "none"}, "notes_on_the_results": {"notes": ["The remaining notes are on the crystal's structure and ground state.", "Its volume ends 8% smaller than in the measured structure from which it began. The calculation leaves out thermal and zero-point expansion."]}, "run_times": {"this_property": ["Our DFT code, r²SCAN+rVV10 single point with density of states (72 atoms, 60 k-points, 320-point k-mesh for the density of states): 81 s on 16 vCPUs (AMD EPYC)."]}}